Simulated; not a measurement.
{"formula": "SrBi2Ta2O9", "space_group": "Cmc2_1", "property": "a dopant's or impurity's charge states, levels and formation energy", "of": {"defect": "Y on Bi's site"}, "series": ["Guests on Bi's site in SrBi2Ta2O9 (Cmc2_1)", "Y on Bi's site in different crystals"], "results": {"r²SCAN": {"method": {"name": "r²SCAN supercell at one k-point, searched from several starting structures in PBEsol, corrected for its size, and set against HSE06's band edges, with the energies of the states that are stable or nearly so from a larger supercell of 252 atoms", "program": "VASP 6.6.1 for the supercells and the alignment of the band edges, and our DFT code for the host's permittivities, gap in HSE06 and competing phases, with our own scripts for the search, the relaxations and the size correction", "known_error": "As it's run here, against 16 measured levels of s and p elements on a site (12 in Si or Ge), this method was 0.09 eV off on average, or 7% of the gap (34% at worst), where guessing mid-gap is 31% off. That passed our mark. It gave no value for 2 more. The tests of the method as it's run here weren't blind: the calculation, and our rules for which values count, were refined after results on those cases had been seen, though nothing was fitted to them. Formation energies were checked only for 8 interstitial 3d metals in Si, and were 0.43 eV (16%) from measured ones on average, and mostly too low.", "formation_energies": "They are VASP's, all lowered by 0.03 eV, which is our DFT code's difference from it on single points at a charge of 0, each with its own elements. That is because VASP's PAW files here are lighter. At a charge of +4 the shifted energy still lies about 0.14 eV above our DFT code's."}, "values": {"host_band_gap_in_HSE06_eV": 3.77, "stable_charges": [4, 0], "transition_levels": [{"charges": "+4/0", "above_valence_band_eV": 0.83, "below_conduction_band_eV": 2.93}], "formation_energy_with_fermi_level_at_valence_band_top_eV": {"+4": -2.75, "+3": -1.75, "+2": -0.9, "0": 0.59}, "formation_energy_with_fermi_level_in_mid_gap_eV": 0.59, "growth_for_these_energies": {"favours_the_defect": "most", "chemical_potentials_from_elements_at_0_K_eV": {"Y": -6.54, "Bi": 0.0}, "in_equilibrium_with": ["solid Y₃Bi₅O₁₂ (structure by analogy)", "solid Sr₂Ta₂O₇ from the Materials Project", "solid YTaO₄ from the Materials Project"]}, "further_charges_may_be_stable": true}, "bader_charges": {"method": "Bader's partition of r²SCAN's density in our DFT code, on VASP's structures and spins, in units of e. They are usually much smaller than formal charges.", "by_the_cell's_charge": {"+4": {"guest": 2.29, "atom_that_it_replaces": 1.98, "nearest_neighbours": [{"element": "O", "count": 7, "mean_charge": -1.04, "in_the_perfect_crystal": -1.25}]}, "0": {"guest": 2.28, "atom_that_it_replaces": 1.98, "nearest_neighbours": [{"element": "O", "count": 6, "mean_charge": -1.28, "in_the_perfect_crystal": -1.23}]}}}, "second_code": {"method": "Our DFT code repeated the stable states in r²SCAN as single points on VASP's structures and spins, with its own PAW files and its own energies of the elements. It then searched each for a lower electronic state, with the spin free and the atoms held. The structures, the band edges, any change in a larger supercell and any hydrogen-like estimate are taken from the first calculation, so those aren't checked.", "levels_above_valence_band": {"(+4/0)": {"VASP_eV": 0.83, "dft_eV": 0.87, "difference_as_percent_of_the_gap": 1.0}}, "formation_energy_from_the_elements_in_mid_gap": {"VASP_eV": -5.92, "dft_eV": -5.95, "difference_as_percent": -0.5}, "search_by_charge": {"+4": "It found no state more than 0.05 eV lower.", "0": "It found no state more than 0.05 eV lower."}}}, "HSE06": {"method": {"name": "HSE06 supercell at one k-point, with the atoms relaxed from where r²SCAN left them after a search in PBEsol, and corrected for its size, with r²SCAN's changes of energy in a larger supercell of 252 atoms", "program": "Our DFT code, after the semilocal runs in VASP 6.6.1, with our own scripts for the search, the relaxations and the size correction", "known_error": "As it's run here, against 18 measured levels of s and p elements on a site (13 in Si or Ge), this method was 0.08 eV off on average, or 9% of the gap (36% at worst), and mostly too high, where guessing mid-gap is 32% off. That passed our mark. The tests of the method as it's run here weren't blind: the calculation, and our rules for which values count, were refined after results on those cases had been seen, though nothing was fitted to them."}, "values": {"stable_charges": null, "transition_levels": null}}, "DD-RSH-CAM": {"method": {"name": "DD-RSH-CAM supercell at one k-point, with the atoms relaxed from where r²SCAN left them after a search in PBEsol, and corrected for its size, with r²SCAN's changes of energy in a larger supercell of 252 atoms", "program": "Our DFT code, after the semilocal runs in VASP 6.6.1, with our own scripts for the search, the relaxations and the size correction", "known_error": "As it's run here, against 16 measured levels of s and p elements on a site (13 in Si or Ge), this method was 0.10 eV off on average, or 10% of the gap (42% at worst), and mostly too high, where guessing mid-gap is 31% off. That passed our mark. It gave no value for 2 more. The tests of the method as it's run here weren't blind: the calculation, and our rules for which values count, were refined after results on those cases had been seen, though nothing was fitted to them."}, "values": {"stable_charges": null, "transition_levels": null}}}, "agreement": "This defect has settled charges or levels only in r²SCAN, so no other functional confirms them.", "formation_energy_from_the_elements_in_mid_gap": {"about": "The guest comes from its element at 0 K, and any atom that it replaces returns to its own, so no compound limits their chemical potentials. The Fermi level is in the middle of HSE06's gap, and each method has its own lowest charge there. The elements have r²SCAN's structures and magnetic orders in each method, but for weak moments and moves worth under 0.05 eV, and any change that r²SCAN found in a larger supercell is added in each. Unless it's noted otherwise, the r²SCAN and rev-vdW-DF2 values are VASP's, shifted by our DFT code's difference from it on single points in r²SCAN. The HSE06 value comes from the same code and supercells as its levels, with no dispersion forces. The rev-vdW-DF2 value comes from single points in VASP on r²SCAN's structures and spins, at each charge within 0.5 eV of the lowest in r²SCAN. HSE06's and rev-vdW-DF2's formation energies haven't been checked against measurements.", "r²SCAN": {"program": "VASP, shifted towards our DFT code", "charge": 0, "energy_eV": -5.95}, "HSE06": {"no_value": "It isn't settled in this method."}, "rev-vdW-DF2": {"program": "VASP, shifted towards our DFT code", "charge": 0, "energy_eV": -5.56}, "agreement": {"on_the_sign": "they agree", "spread_eV": 0.39, "spread_as_percent_of_the_mean_size": 7}}, "explaining_quantities": {"about": "These are for the first supercell, and the charges that came out stable, except those whose energy is only an estimate. Each functional relaxes from the last one's structure, and stops once it's predicted to gain under 8 meV more (16 in r²SCAN, after its first step), so distances may be a few hundredths of an Å off its own minimum, or still the last one's. One k-point can split bonds that should be equal, by as much as 6% for a soft centre in a narrow gap, and so a splitting of that size doesn't show a real distortion. A guest's move off its site may be false too. Orbitals are Kohn–Sham ones at the supercell's one k-point, which misses the band edges, and count from that functional's own valence-band top with no correction for the cell's charge, so they aren't transition levels. The nearest atoms needn't all be bonded.", "host_band_edges_on_r²SCAN's_structure_with_the_mean_potentials_aligned": {"r²SCAN": {"valence_band_top_eV": 0.0, "conduction_band_bottom_eV": 2.92}, "HSE06": {"valence_band_top_eV": -0.57, "conduction_band_bottom_eV": 3.2}}, "host_static_permittivity_in_r²SCAN_principal_values": [65.8, 75.7, 85.4], "r²SCAN": {"moments_and_shares": "within VASP's atomic spheres", "nearest_atoms_of_the_replaced_atom_Å": {"O": [2.18, 2.27, 2.32, 2.46, 2.53, 2.61]}, "by_charge": {"+4": {"nearest_atoms_Å": {"O": [2.22, 2.32, 2.37, 2.4, 2.4, 2.43, 2.45]}, "guest_off_its_site_Å": 0.98, "largest_move_of_a_host_atom_Å": 1.81, "the_cell's_moment_μB": 0, "highest_filled_orbital": {"eV": -0.02, "percent_on_the_guest": 1}, "lowest_empty_orbital": {"eV": 3.3, "percent_on_the_guest": 0}}, "0": {"nearest_atoms_Å": {"O": [2.21, 2.27, 2.29, 2.34, 2.38, 2.47]}, "guest_off_its_site_Å": 0.08, "largest_move_of_a_host_atom_Å": 0.2, "the_cell's_moment_μB": 0, "highest_filled_orbital": {"eV": -0.03, "percent_on_the_guest": 0}, "lowest_empty_orbital": {"eV": 3.25, "percent_on_the_guest": 0}}}}}, "structure": {"host": {"relaxed_in": "r²SCAN", "relaxed_by": "our DFT code", "cell": {"a": 25.143, "b": 5.553, "c": 5.558}, "sites": [["Sr", "4a", 0, 0.2478, 0], ["Bi", "8b", 0.1999, 0.2819, 0.0875], ["Ta", "8b", 0.0833, 0.2521, 0.4973], ["O", "4a", 0, 0.2068, 0.4833], ["O", "8b", 0.0675, 0.4914, 0.7453], ["O", "8b", 0.0836, 0.0127, 0.2263], ["O", "8b", 0.1567, 0.317, 0.4776], ["O", "8b", 0.2503, 0.0204, 0.2961]], "starting_structure": "a measured one from the Crystallography Open Database"}, "defect_in_r²SCAN": {"supercell_vectors_Å": [[0.0, 0.0, -11.117], [0.0, 11.105, -5.558], [12.571, -2.776, 0.0]], "the_16_nearest_atoms_from_the_guest_by_charge_Å": {"+4": [["O", 1.71, -0.73, 1.22], ["O", -0.52, 0.93, 2.06], ["O", -0.48, -2.26, -0.51], ["O", -0.53, 2.22, -0.75], ["O", -2.23, -0.59, 0.67], ["O", 1.67, -0.83, -1.56], ["O", 0.86, 2.27, -0.32], ["O", 1.64, 2.06, -1.56], ["O", -2.32, -0.83, -2.03], ["Ta", -2.43, -2.21, -0.5], ["Ta", -2.37, 0.64, 2.31], ["Bi", 3.01, -1.98, 0.03], ["O", -2.79, 2.1, 0.93], ["O", -0.53, 0.99, -3.48], ["Bi", 0.55, -2.36, 2.81], ["Bi", 0.51, -2.37, -2.84]], "0": [["O", 1.27, 1.31, 1.24], ["O", 1.14, -1.53, 1.24], ["O", 1.21, 1.12, -1.59], ["O", -1.16, 0.16, 2.03], ["O", -1.19, 1.98, -0.58], ["O", 1.07, -1.62, -1.53], ["O", -2.99, -1.52, 0.74], ["O", -1.16, 0.17, -3.33], ["O", 3.51, -0.59, -0.57], ["O", -1.15, -3.38, -0.59], ["Bi", -0.03, 2.41, 2.75], ["Bi", -0.07, 2.39, -2.78], ["Bi", 2.4, -0.37, -2.76], ["Bi", 2.46, 2.75, 0.02], ["Bi", 2.41, -2.8, 0.02], ["Bi", 2.42, -0.38, 2.78]]}}}, "notes": {"on all the methods": ["Charges from +4 to −2 were calculated, in a supercell of 112 atoms whose images lie 11.1 Å apart. There, at one mean-value k-point, away from Γ, VASP relaxed 107 defect structures with PBEsol, and then, with r²SCAN, the best at each charge that the defect held. A relaxation stops, often at its first step in the second functional, once it is predicted to gain under 4 meV more in the first or 8 meV in the second (16 after its first step), and that gain is counted. One that runs out of steps may have up to 50 meV left. The size correction (after Kumagai and Oba) uses a static permittivity of 66 to 85 by axis. Of the structures in PBEsol, 40 began from random distortions, at charges of +4, +3, +2 and 0, and seven of these came to no usable end. Where PBEsol left other forms near the best there, the lowest few were relaxed in r²SCAN too. Next, five in PBEsol began from the best structure of a nearby charge. Last, at +4, 16 in PBEsol began with two of the host's O atoms joined. That stage found no clearly lower state that is counted.", "An electron that might trap itself beside it wasn't sought.", "Every value leaves out spin–orbit coupling, which in r²SCAN narrows the host's gap by 0.02 eV (1%).", "The host was relaxed with its symmetry kept. On a coarser k-mesh that both codes took, VASP's gap with the supercell's PAW files differs from our DFT code's in HSE06 by −0.061 eV (−1.6%), and in DD-RSH-CAM by −0.062 eV (−1.4%). The conduction-band bottom is set by our DFT code's gap, so depths below it from VASP's cells would change by as much against VASP's own.", "DD-RSH-CAM's share of exact exchange comes from the electronic permittivity in r²SCAN, and wasn't made self-consistent. Fitted to the screening in the random-phase approximation on r²SCAN's bands, its inverse range is 1.40 Å⁻¹.", "The search can still miss a lower structure. In 91 settled defects of a random sample, twelve further random starting structures at each charge that they held lowered the least energy at some Fermi level by over 0.1 eV in 11, in r²SCAN's first supercell. The median of those falls was 0.4 eV (17% of the gap), and the largest 1.9 eV. Counting unstable charges too, 27 of 424 states fell by over 0.1 eV. This record's values include no such further random structures.", "To scale any error here, 0.1 eV is 2.7% of this crystal's gap in HSE06. The tests and other runs of ours that the methods' notes cite mostly used earlier builds of the programs."], "on r²SCAN": ["Aligned by the mean electrostatic potential, HSE06's valence-band top lies 0.57 eV below r²SCAN's, and its conduction-band bottom 0.28 eV above r²SCAN's, whose gap is 2.92 eV with the supercell's settings. Unless it is said below, a deep level stays put while those edges move, so its depth changes by that edge's shift.", "With r²SCAN, VASP also relaxed the states that are stable or nearly so in a larger supercell, of 252 atoms whose images lie 15.1 Å apart, and corrected them likewise. That changed their energies by +0.10 eV at +4, +0.02 eV at +3, −0.01 eV at +2, +0.01 eV at +1 with the hole trapped and 0.00 eV at 0. The results include those changes, while the structures and the relaxation that follows a capture are the first cell's. Any other charge takes the change of the nearest one that was repeated without a trapped carrier. Counting from the valence-band top, the first cell alone gave (+4/0) at 0.86 eV.", "The level (+4/0) takes more than one electron at once (negative U), and there the charge +3 lies 0.16 eV higher, +2 lies 0.18 eV higher and +1 lies 0.28 eV higher with its hole self-trapped (and its self-interaction taken out).", "At a charge of 0, it has 6 O at 2.21 to 2.47 Å, where Bi had 6 O at 2.16 to 2.65 Å. At a charge of +4, it has 7 O at 2.22 to 2.45 Å, where Bi had 5 O at 2.16 to 2.55 Å (of which 1 O is now 3.06 Å away), and lies 1.0 Å off the site, and one O atom has moved 1.8 Å off its site, and two O have formed a bond of 1.45 Å.", "At a charge of +2 it or the atoms near it can rearrange, but the best such structure that was found misses being stable by 0.18 eV where it comes nearest: it has 6 O at 2.19 to 2.49 Å, where Bi had 6 O at 2.16 to 2.65 Å, and one O atom has moved 1.3 Å off its site, and two O have formed a bond of 1.49 Å.", "At a charge of +4 the defect can capture an electron from the conduction-band bottom, which frees 2.77 eV. Its luminescence isn't settled, since with the atoms held the charge of +3 didn't stay on the defect, so these numbers are only for information. The atoms then move, by 7.8 amu^½ Å in mass-weighted distance, and give 2.88 eV to phonons, which is more than that, so it gives off no light. Of that relaxation, 0.15 eV is the correction for the cell's size, mostly for the ions' polarisation beyond it. The motion and its forces are only those within the cell. By the forces that set off that motion, the phonons' mean energy is 10 meV, and so the Huang–Rhys factor is 303. The two states' parabolas cross 0.00 eV up, which is the classical barrier to capture without light. Any error in HSE06's gap passes into these energies. This capture is at the level (+4/+3), 0.99 eV above the valence-band top and 2.77 eV below the conduction-band bottom. That isn't among the levels above, since the state at a charge of +3 misses being stable by 0.16 eV where it comes nearest. In that state, with one unpaired electron and 75% of the atoms' spin on two O, it has 6 O at 2.22 to 2.48 Å, where Bi had 6 O at 2.16 to 2.65 Å (of which 2 O are now 2.80 to 2.88 Å away), and lies 0.8 Å off the site, and one O atom has moved 1.4 Å off its site, and two O have formed a bond of 1.36 Å.", "With the Fermi level at the valence-band top, the formation energy is 0.03 eV at a charge of +1. By these runs that charge is never stable.", "O₂ is taken as no richer than at 1000 K and 1 bar, and all else is at 0 K. With the Fermi level less than 0.69 eV above the valence-band top its energy is below zero, so it would form until it had pushed the Fermi level back.", "By this method, but for the move of the valence-band top to HSE06's, the last hole at a charge of +4 is bound hardly more deeply, if at all, than one that traps itself in the perfect crystal, which gains 0.61 eV with its self-interaction avoided. So it may belong or pass to the host, and that charge may not be stable. Where Y has a partly filled d shell, its levels are less sure, since r²SCAN misplaces such a shell. In such a compound of Bi and Ta, HSE06's gap may be too wide as well as too narrow, and the levels' depths err with it. The edges' error also passes into the formation energies of charged states, and of those with a shallow or localised carrier.", "The search didn't go past a charge of +4, at which two O are bonded to each other. Such a state can often take a further hole, so a higher charge may be stable.", "At a charge of +4, some of the holes are in a bond between the host's own O atoms. In r²SCAN the lowest such bond that we found in the perfect crystal, calculated likewise, has its own level (+2/0) 0.75 eV above the valence-band top. To move two of the defect's holes into one far away would cost 0.34 eV at +4. The perfect crystal wasn't tried with several such bonds, which may attract each other, so a level at which a second one forms may still be the host's.", "The chemical potentials rest on energies at 0 K in r²SCAN, by our DFT code, of the elements, the host and any competing phases, each relaxed within its symmetry and searched for lower magnetic states in small cells. Those phases were picked from lists of known and predicted crystals by earlier calculations and learned potentials' estimates, so one may have been missed. Unmeasured cells that seem to be only the host with a little of the guest weren't counted.", "The formation energy depends only on the difference between the two chemical potentials, and other pairs may give the same.", "The potentials depend on a compound of which our lists have no measured structure. If it isn't really so stable, the defect would usually cost less.", "Between the charges +4 and 0 this Y's Bader charge changes by only 0.01 e, so the carriers that make that difference probably lie mostly on the host's atoms.", "This Y has no valence electron left to give once the defect's charge is 0, so at +4 the further holes are on the host's atoms.", "Only the nearest neighbours are listed, so longer bonds may be left out."], "on HSE06": ["Our DFT code then relaxed the perfect cell and six of the defect's structures in HSE06, on the same lattice. The perfect cell's atoms moved by up to 0.07 Å, which gained 0.29 eV, and the defect's structures were given the same moves beforehand. The valence-band top and the gap of 3.76 eV are HSE06's by our DFT code for the crystal's own cell, whose atoms were relaxed likewise, but on a k-mesh and with its symmetry kept. That narrowed the gap by 0.01 eV.", "At each structure's end our DFT code searched for a lower electronic state, with the net spin free. The atoms were held in that search, so it can miss a state that is lower only once they have moved. For the states that count it found none more than 0.03 eV lower.", "With r²SCAN, VASP also relaxed the states that are stable or nearly so in a larger supercell, of 252 atoms whose images lie 15.1 Å apart, and corrected them likewise. That changed their energies by +0.10 eV at +4, +0.02 eV at +3, −0.01 eV at +2, +0.01 eV at +1 and 0.00 eV at 0. HSE06 wasn't run in that cell, and its energies at those charges are given the same changes. Any other charge takes the change of the nearest one that was repeated without a trapped carrier. Where its own hole is spread and not trapped, that state takes the change of the one without it.", "Its levels in HSE06 aren't settled, since not every run finished soundly.", "Counting from the valence-band top, the study from r²SCAN's energies, in HSE06's gap of 3.77 eV on r²SCAN's structure, has (+4/0) at 0.83 eV.", "These further numbers aren't settled. By HSE06's own states, at +4, +2, +1 and 0, the metastable (+1/0) lies 0.46 eV above the valence-band top, and (+4/0) lies 0.90 eV above the valence-band top."], "on DD-RSH-CAM": ["Our DFT code then relaxed the perfect cell and six of the defect's structures in DD-RSH-CAM, on the same lattice. The perfect cell's atoms moved by up to 0.13 Å, which gained 1.07 eV, and the defect's structures were given the same moves beforehand. The valence-band top and the gap of 4.43 eV are DD-RSH-CAM's by our DFT code for the crystal's own cell, whose atoms were relaxed likewise, but on a k-mesh and with its symmetry kept. That narrowed the gap by 0.03 eV. DD-RSH-CAM's share of exact exchange falls from 100% at short range to 19% at long range, which is the inverse of the crystal's electronic permittivity, and is half way between at 0.3 Å. Where a band edge is made of d levels whose shell isn't full, DD-RSH-CAM's gap can be far too wide: by 1 to 3 eV in the monoxides from MnO to NiO (Liu et al., 2020, J. Phys.: Condens. Matter 32, 015502). In our tests it is 0.7 eV too wide in TiO₂, whose shell is empty, and in LiCoO₂, whose cobalt has no moment, it is 6.5 eV where HSE06 gives 4.2.", "At each structure's end our DFT code searched for a lower electronic state, with the net spin free. The atoms were held in that search, so it can miss a state that is lower only once they have moved. For the states that count it found none more than 0.03 eV lower.", "With r²SCAN, VASP also relaxed the states that are stable or nearly so in a larger supercell, of 252 atoms whose images lie 15.1 Å apart, and corrected them likewise. That changed their energies by +0.10 eV at +4, +0.02 eV at +3, −0.01 eV at +2, +0.01 eV at +1 and 0.00 eV at 0. DD-RSH-CAM wasn't run in that cell, and its energies at those charges are given the same changes. Any other charge takes the change of the nearest one that was repeated without a trapped carrier. Where its own hole is spread and not trapped, that state takes the change of the one without it.", "Its levels in DD-RSH-CAM aren't settled, since not every run finished soundly.", "Counting from the valence-band top, the study from r²SCAN's energies, in HSE06's gap of 3.8 eV, has (+4/0) at 0.83 eV. That puts (+4/0) 2.93 eV below HSE06's conduction-band bottom.", "These further numbers aren't settled. By DD-RSH-CAM's own states, at +4, +2, +1 and 0, the metastable (+1/0) lies 0.92 eV above the valence-band top, and (+4/0) lies 1.44 eV above the valence-band top."]}, "run_times": ["HSE06 single point, with a search for lower states, in our DFT code (112 atoms): 26 s on one H200.", "HSE06 relaxation, with a search for lower states, in our DFT code (112 atoms): 28 s on one H100.", "HSE06 band edges of the host in our DFT code (28 atoms): 61 s on 16 vCPUs (AMD EPYC).", "HSE06 relaxation of the host's own cell in our DFT code (28 atoms): 318 s on 8 vCPUs (AMD EPYC).", "HSE06 band edges of the host in our DFT code (28 atoms): 111 s on 8 vCPUs (AMD EPYC).", "HSE06 relaxation, with a search for lower states, in our DFT code, 5 runs (112 atoms): 2,271 to 21,760 s each on 8 vCPUs (AMD EPYC, Intel Xeon).", "HSE06 relaxation, with a search for lower states, in our DFT code, which ended unfinished: 21,604 s on 8 vCPUs (Intel Xeon).", "DD-RSH-CAM single point, with a search for lower states, in our DFT code (112 atoms): 41 s on one H200.", "DD-RSH-CAM relaxation, with a search for lower states, in our DFT code (112 atoms): 42 s on one H100.", "DD-RSH-CAM band edges of the host in our DFT code (28 atoms): 129 s on 16 vCPUs (AMD EPYC).", "DD-RSH-CAM relaxation of the host's own cell in our DFT code (28 atoms): 524 s on 8 vCPUs (AMD EPYC).", "DD-RSH-CAM band edges of the host in our DFT code (28 atoms): 783 s on 8 vCPUs (Intel Xeon).", "DD-RSH-CAM relaxation, with a search for lower states, in our DFT code, 5 runs (112 atoms): 4,657 to 17,816 s each on 8 vCPUs (AMD EPYC, Intel Xeon).", "DD-RSH-CAM relaxation, with a search for lower states, in our DFT code, which ended unfinished: 21,601 s on 8 vCPUs (AMD EPYC).", "r²SCAN single point, with a search for lower states, in our DFT code, 3 runs (112 atoms): 124 to 259 s each on 8 vCPUs (AMD EPYC).", "r²SCAN single point of a reference in our DFT code, 2 runs (2 atoms): 5 to 11 s each on 8 vCPUs (AMD EPYC, Intel Xeon)."]}